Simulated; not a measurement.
{"material": "amorphous B₀.₉Y₀.₁O₁.₅ on GaN", "family": "amorphous insulators on GaN and silicon carbide", "design": {"channel": "GaN", "host": "B", "guest": "Y", "share": 0.1, "nitrogen": 0}, "what": "one cell of amorphous B₀.₉Y₀.₁O₁.₅", "formula": "Y5B45O75", "method": "Quenched from the melt with the learned potential PET-MAD, which also gave the vibrations, and relaxed with its cell in r²SCAN (our DFT code). The gap with vibrations is from one snapshot, so its difference from the gap at rest is noisy. A gap is at Γ. It passes over one filled level for every 20 anions, and up to as many empty ones that are spread over fewer than ten atoms. The optical permittivity is from r²SCAN in VASP.", "check_against_measurements": {"summary": "Barriers for holes were compared with 18 photoemission values from three groups, mostly of simple oxides on GaN. A change of insulator within one group's values was 0.63 eV off, against 1.03 eV for predicting no change, but among the metal oxides alone it was hardly better than predicting no change. Barriers for electrons failed the same check (1.6 eV off, no better than no change), and oxynitrides, the interface's own dipole and the other properties are unchecked.", "properties": {"barrier for holes": {"bar": "missed, with an error in a change of 0.63 eV, where 0.5 was allowed and predicting no change gives 1.03", "least_change_taken_as_resolved": "0.65 eV"}}, "failed": {"barrier for electrons": "an error in a change of 1.63 eV, against a bar of 0.50 and 1.60 for predicting no change"}}, "known_limit": "Against 12 measured cases on GaN and SiC, ten of this method's conduction edges were within about 0.8 eV, as often high as low. MgO's was about 3 eV too low, and that of an oxide of Al and Ti 1.5 eV too high. So a change in the barrier for electrons between insulators was no better than predicting none.", "caveats": ["By our own rule, a cell is partly crystallised if its cations' strongest Bragg peak is over half a perfect crystal's. Glassy ones have 0.15 to 0.4 of it, and some lie between.", "The hybrid's gaps of these glasses can miss those of real films by about 2 eV either way. Silica's is 9.9 eV against a measured 8.9 (Afanas'ev and Stesmans, 2000), and MgO's barriers on GaN are 2.3 eV for holes and 0.1 for electrons, against a measured 1.2 and 2.8 (Supardan and colleagues, 2019)."], "quench_ps": 14.4, "partly_crystallised": false, "density_g_cm3": 2.031, "optical_permittivity_zz": 2.266, "gap_ev": {"r2scan": 5.397, "hse06": 6.48, "dielectric_dependent_pbe0": 9.084, "dielectric_dependent_pbe0_with_vibrations": 8.538}, "cations": {"B": {"anions_around": 3.022, "median_bond_angstrom": 1.371}, "Y": {"anions_around": 6.4, "median_bond_angstrom": 2.386}}, "largest_force_left_ev_angstrom": 0.52, "structure_from_learned_potential": {"lattice_angstrom": [[12.182, 0.0, 0.0], [0.0, 12.182, 0.0], [0.0, 0.0, 12.182]], "sites_fractional": [["B", 0.5885, 0.8903, 0.6185], ["O", 0.7341, 0.1693, 0.4452], ["O", 0.6392, 0.3701, 0.8444], ["O", 0.0068, 0.774, 0.3132], ["B", 0.2023, 0.702, 0.7252], ["B", 0.0483, 0.59, 0.0316], ["O", 0.9314, 0.4015, 0.6891], ["B", 0.4096, 0.1052, 0.8417], ["B", 0.0053, 0.1871, 0.0821], ["B", 0.7049, 0.4313, 0.4787], ["B", 0.6493, 0.1789, 0.9997], ["O", 0.0072, 0.2249, 0.5301], ["O", 0.683, 0.8752, 0.6823], ["O", 0.2131, 0.0186, 0.4092], ["O", 0.3055, 0.1666, 0.3283], ["B", 0.1146, 0.1028, 0.8462], ["B", 0.4281, 0.5011, 0.9147], ["O", 0.819, 0.0885, 0.2288], ["B", 0.972, 0.5101, 0.1864], ["B", 0.9607, 0.7026, 0.2421], ["O", 0.4891, 0.6086, 0.5695], ["B", 0.7251, 0.1378, 0.195], ["O", 0.6568, 0.1925, 0.2648], ["O", 0.1764, 0.9586, 0.5933], ["O", 0.656, 0.1283, 0.9005], ["O", 0.542, 0.2151, 0.4122], ["O", 0.9037, 0.9306, 0.1607], ["Y", 0.838, 0.6705, 0.9591], ["O", 0.5064, 0.6731, 0.0782], ["O", 0.9954, 0.2817, 0.021], ["Y", 0.7437, 0.3915, 0.7111], ["O", 0.1677, 0.1289, 0.9426], ["O", 0.189, 0.7536, 0.9774], ["B", 0.5489, 0.4139, 0.3637], ["O", 0.6755, 0.2428, 0.6191], ["O", 0.1232, 0.7456, 0.7924], ["O", 0.106, 0.4018, 0.3782], ["O", 0.3604, 0.1655, 0.9264], ["O", 0.8918, 0.8375, 0.9843], ["B", 0.217, 0.6838, 0.0627], ["B", 0.608, 0.6171, 0.1006], ["O", 0.9583, 0.537, 0.072], ["O", 0.4835, 0.4651, 0.4398], ["B", 0.5504, 0.6889, 0.6236], ["B", 0.4991, 0.4797, 0.1912], ["B", 0.4969, 0.7904, 0.0654], ["Y", 0.494, 0.1448, 0.5861], ["B", 0.6973, 0.8602, 0.7902], ["B", 0.1245, 0.6329, 0.5501], ["B", 0.1677, 0.477, 0.6685], ["O", 0.1303, 0.8491, 0.4408], ["O", 0.7293, 0.756, 0.8267], ["O", 0.8291, 0.0571, 0.8399], ["O", 0.0755, 0.6623, 0.4557], ["O", 0.4275, 0.9923, 0.8614], ["O", 0.8075, 0.4161, 0.5092], ["B", 0.7503, 0.1868, 0.5573], ["O", 0.9234, 0.7388, 0.1422], ["O", 0.5026, 0.3885, 0.2623], ["B", 0.5324, 0.5163, 0.5271], ["B", 0.5784, 0.3573, 0.9332], ["O", 0.1875, 0.3371, 0.2112], ["O", 0.3361, 0.1295, 0.5171], ["O", 0.5987, 0.5247, 0.1639], ["O", 0.0073, 0.1339, 0.8395], ["B", 0.1734, 0.9458, 0.4809], ["B", 0.9434, 0.3116, 0.928], ["O", 0.4692, 0.832, 0.9661], ["B", 0.0722, 0.7648, 0.4047], ["B", 0.8976, 0.1431, 0.853], ["O", 0.5169, 0.8503, 0.1559], ["O", 0.0069, 0.4098, 0.2109], ["O", 0.8443, 0.1471, 0.6052], ["O", 0.0884, 0.1786, 0.1554], ["B", 0.2669, 0.1655, 0.9832], ["O", 0.1836, 0.7012, 0.6148], ["B", 0.2859, 0.1085, 0.4216], ["O", 0.6347, 0.476, 0.5607], ["B", 0.7109, 0.6573, 0.7678], ["B", 0.4525, 0.9456, 0.9581], ["O", 0.8613, 0.2491, 0.8778], ["Y", 0.4478, 0.1948, 0.2454], ["Y", 0.9846, 0.3906, 0.5029], ["O", 0.4418, 0.1537, 0.7517], ["O", 0.6607, 0.4091, 0.3777], ["B", 0.7219, 0.0432, 0.8695], ["O", 0.4026, 0.5217, 0.1627], ["B", 0.4927, 0.9632, 0.1545], ["B", 0.6461, 0.1927, 0.3802], ["O", 0.7002, 0.6535, 0.0594], ["B", 0.9567, 0.144, 0.584], ["O", 0.6964, 0.1258, 0.0868], ["B", 0.3889, 0.6067, 0.0847], ["O", 0.5951, 0.2758, 0.0132], ["O", 0.9761, 0.4076, 0.88], ["O", 0.1048, 0.5243, 0.5846], ["O", 0.0129, 0.057, 0.6291], ["B", 0.1166, 0.026, 0.6582], ["O", 0.278, 0.489, 0.6672], ["O", 0.5283, 0.7937, 0.5981], ["B", 0.1026, 0.3822, 0.2729], ["O", 0.0352, 0.6422, 0.9306], ["O", 0.1413, 0.6023, 0.0909], ["O", 0.5602, 0.9851, 0.578], ["O", 0.2919, 0.6521, 0.7716], ["B", 0.9085, 0.8434, 0.0916], ["O", 0.2711, 0.212, 0.0888], ["O", 0.4973, 0.0272, 0.2404], ["O", 0.1629, 0.0519, 0.7599], ["B", 0.1815, 0.2429, 0.1538], ["O", 0.6806, 0.9391, 0.8671], ["O", 0.9319, 0.1033, 0.071], ["B", 0.1171, 0.7182, 0.9003], ["O", 0.1163, 0.4252, 0.7518], ["O", 0.6274, 0.6499, 0.6951], ["O", 0.4154, 0.5014, 0.8019], ["O", 0.3127, 0.6908, 0.1157], ["B", 0.0035, 0.4117, 0.77], ["O", 0.4617, 0.0068, 0.0524], ["B", 0.3313, 0.5487, 0.7471], ["B", 0.8863, 0.0396, 0.1522], ["O", 0.7756, 0.5736, 0.7977], ["O", 0.4974, 0.4306, 0.9654], ["O", 0.3668, 0.5714, 0.9754], ["O", 0.9557, 0.591, 0.2623]]}, "structure_after_r2scan": {"lattice_angstrom": [[12.317, 0.442, -0.181], [0.442, 10.891, -0.007], [-0.181, -0.007, 13.011]], "sites_fractional": [["B", 0.5378, 0.9264, 0.6496], ["O", 0.7034, 0.1371, 0.4862], ["O", 0.7346, 0.3105, 0.8521], ["O", 0.0235, 0.8272, 0.3187], ["B", 0.1877, 0.6961, 0.7104], ["B", 0.0632, 0.6192, 0.0234], ["O", 0.9349, 0.3905, 0.6719], ["B", 0.3947, 0.1287, 0.8425], ["B", 0.0056, 0.2359, 0.0902], ["B", 0.7085, 0.4393, 0.4662], ["B", 0.6555, 0.1986, 0.0454], ["O", 0.9677, 0.1681, 0.5358], ["O", 0.6296, 0.9223, 0.7155], ["O", 0.1763, 0.0412, 0.4419], ["O", 0.312, 0.1321, 0.3557], ["B", 0.1301, 0.0495, 0.8912], ["B", 0.4661, 0.4747, 0.8498], ["O", 0.7936, 0.1004, 0.2269], ["B", 0.0068, 0.5379, 0.1757], ["B", 0.0132, 0.7525, 0.2357], ["O", 0.4789, 0.6199, 0.5766], ["B", 0.6888, 0.1429, 0.2295], ["O", 0.6277, 0.1331, 0.3149], ["O", 0.1496, 0.0018, 0.6188], ["O", 0.729, 0.1081, 0.0137], ["O", 0.5177, 0.2184, 0.4368], ["O", 0.9208, 0.996, 0.1191], ["Y", 0.8389, 0.6605, 0.9471], ["O", 0.5359, 0.6245, 0.0255], ["O", 0.0177, 0.3123, 0.0079], ["Y", 0.7538, 0.3893, 0.7048], ["O", 0.1983, 0.072, 0.9721], ["O", 0.2145, 0.7484, 0.9363], ["B", 0.5482, 0.4227, 0.3623], ["O", 0.6378, 0.2695, 0.6235], ["O", 0.1138, 0.7496, 0.7773], ["O", 0.0816, 0.3555, 0.3684], ["O", 0.3481, 0.1873, 0.9284], ["O", 0.8579, 0.8303, 0.0197], ["B", 0.2458, 0.6724, 0.0188], ["B", 0.6323, 0.5718, 0.0812], ["O", 0.9791, 0.5699, 0.0706], ["O", 0.486, 0.4878, 0.4328], ["B", 0.5265, 0.7002, 0.6444], ["B", 0.515, 0.453, 0.1777], ["B", 0.51, 0.755, 0.023], ["Y", 0.4413, 0.2051, 0.5999], ["B", 0.6633, 0.8922, 0.8107], ["B", 0.1106, 0.6328, 0.5377], ["B", 0.1678, 0.4526, 0.6379], ["O", 0.0577, 0.8923, 0.4904], ["O", 0.7081, 0.7721, 0.8328], ["O", 0.8388, 0.0328, 0.8746], ["O", 0.0651, 0.6795, 0.4497], ["O", 0.4192, 0.9994, 0.8486], ["O", 0.8103, 0.4066, 0.4941], ["B", 0.7132, 0.188, 0.5827], ["O", 0.0068, 0.7985, 0.1383], ["O", 0.498, 0.3907, 0.2695], ["B", 0.5361, 0.5392, 0.5162], ["B", 0.6417, 0.3435, 0.8977], ["O", 0.206, 0.3169, 0.2289], ["O", 0.2829, 0.1906, 0.531], ["O", 0.6131, 0.5025, 0.166], ["O", 0.0272, 0.0156, 0.9138], ["B", 0.1259, 0.9843, 0.5155], ["B", 0.9821, 0.308, 0.9088], ["O", 0.4799, 0.8103, 0.9316], ["B", 0.0501, 0.8029, 0.4199], ["B", 0.9354, 0.0855, 0.8829], ["O", 0.5244, 0.8153, 0.1125], ["O", 0.0351, 0.4205, 0.197], ["O", 0.8108, 0.1668, 0.6412], ["O", 0.0961, 0.1838, 0.1392], ["B", 0.2814, 0.145, 0.9981], ["O", 0.1617, 0.7012, 0.6082], ["B", 0.2586, 0.1257, 0.4455], ["O", 0.6462, 0.5113, 0.5354], ["B", 0.6964, 0.6666, 0.7718], ["B", 0.4435, 0.9349, 0.9356], ["O", 0.9404, 0.2092, 0.8641], ["Y", 0.4365, 0.1767, 0.2698], ["Y", 0.9801, 0.3518, 0.4966], ["O", 0.4202, 0.1922, 0.7622], ["O", 0.6585, 0.4037, 0.3755], ["B", 0.7444, 0.0407, 0.9249], ["O", 0.4347, 0.4633, 0.1063], ["B", 0.4782, 0.937, 0.1219], ["B", 0.6172, 0.1644, 0.4191], ["O", 0.7279, 0.5922, 0.0463], ["B", 0.9206, 0.1324, 0.6203], ["O", 0.6291, 0.1991, 0.1482], ["B", 0.4223, 0.5543, 0.0278], ["O", 0.6057, 0.29, 0.9865], ["O", 0.9928, 0.4105, 0.8487], ["O", 0.1012, 0.5075, 0.5587], ["O", 0.982, 0.0712, 0.6992], ["B", 0.0939, 0.0426, 0.7009], ["O", 0.2773, 0.4589, 0.6357], ["O", 0.4855, 0.8171, 0.6409], ["B", 0.1084, 0.3644, 0.2723], ["O", 0.0382, 0.6732, 0.9276], ["O", 0.166, 0.608, 0.0629], ["O", 0.5077, 0.0223, 0.5926], ["O", 0.2796, 0.6315, 0.7482], ["B", 0.924, 0.8758, 0.0908], ["O", 0.2863, 0.1908, 0.0999], ["O", 0.4769, 0.9991, 0.2077], ["O", 0.1562, 0.0573, 0.7906], ["B", 0.1956, 0.2297, 0.1545], ["O", 0.6612, 0.9737, 0.8904], ["O", 0.9044, 0.2119, 0.1204], ["B", 0.1233, 0.728, 0.8802], ["O", 0.1217, 0.4034, 0.7195], ["O", 0.6113, 0.6506, 0.7058], ["O", 0.4245, 0.474, 0.75], ["O", 0.3487, 0.6584, 0.054], ["B", 0.0121, 0.4009, 0.7444], ["O", 0.4337, 0.9894, 0.0302], ["B", 0.3283, 0.5228, 0.7122], ["B", 0.8715, 0.1012, 0.1528], ["O", 0.7756, 0.5765, 0.7895], ["O", 0.5756, 0.4429, 0.8566], ["O", 0.4008, 0.511, 0.9272], ["O", 0.0095, 0.6273, 0.2483]]}, "run_times": ["r²SCAN and HSE06 on the channel's crystal in our DFT code (4 atoms): 11 s on 16 vCPUs (Intel Xeon).", "melt, quench and vibrations of the glass with PET-MAD, 6 runs (125 atoms): 1,963 to 2,619 s each on 4 vCPUs (AMD EPYC).", "r²SCAN relaxation of the glass in our DFT code, 6 runs (125 atoms): 328 to 1,206 s each on 16 vCPUs (Intel Xeon).", "levels of the glass in our DFT code, once with HSE06 and twice with dielectric-dependent PBE0, 6 runs (125 atoms): 418 to 707 s each on 16 vCPUs (Intel Xeon).", "melt and quench of the insulator on the channel with PET-MAD, 10 runs (307 atoms): 665 to 2,679 s each on 16 vCPUs (AMD EPYC, Intel Xeon).", "r²SCAN relaxation of the stack in our DFT code, 10 runs (397 atoms): 357 to 1,214 s each on 16 vCPUs (Intel Xeon)."]}